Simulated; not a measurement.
{"formula": "SiSeS", "space_group": "C2/m", "property": "point defect", "of": {"defect": "Al on Si's site"}, "method": {"name": "DD-RSH-CAM supercell at one k-point, with the atoms held where r²SCAN+rVV10 left them after a search in PBEsol, and corrected for its size", "program": "VASP 6.6.1, with our DFT code for the band gap and the permittivities, and pydefect 0.10.1 for the correction", "known_error": "Four deep acceptors' levels were 0.4 to 1.2 eV deeper than measured."}, "notes": ["Charges from +1 to −1 were calculated, in a supercell of 48 atoms whose images lie 11.4 Å apart. There, at one mean-value k-point, away from Γ, VASP relaxed eight defect structures with PBEsol, and then, with r²SCAN+rVV10, the best at each charge that the defect held. A relaxation stops, often at its first step in the second functional, once it is predicted to gain under 4 meV more in the first or 8 meV in the second, and that gain is counted. One that runs out of steps may have up to 50 meV left. The size correction (after Kumagai and Oba) uses a static permittivity of 3.7 to 8.4 by axis.", "Only the nearest neighbours are listed, so longer bonds may be left out.", "The remaining notes are on the crystal's structure and ground state.", "The gap in r²SCAN+rVV10 is typically 20 to 30% too narrow, by our tests."], "values": {"host_band_gap_eV": 3.99, "stable_charges": [0, -1], "further_charges_may_be_stable": true, "transition_levels": [{"charges": "0/-1", "above_valence_band_eV": 1.01, "below_conduction_band_eV": 2.98}]}, "structure": {"cell": {"a": 11.296, "b": 5.684, "c": 5.688, "beta": 120.38}, "sites": [["Si", "4g", 0, 0.2439, 0], ["Se", "4i", 0.3734, 0, 0.6543], ["S", "4i", 0.1137, 0, 0.9046]], "relaxed_in": "r²SCAN+rVV10", "starting_structure": "a calculated one from the Open Quantum Materials Database"}, "ground_state": {"method": "r²SCAN+rVV10", "program": "our DFT code", "energy_above_hull_meV_per_atom": 15, "magnetic_order": "none"}, "notes_on_the_results": {"notes": ["VASP then ran DD-RSH-CAM on three of the defect's structures and on the perfect cell, with the atoms held. Those are the states that were stable in r²SCAN or might become so, and the hybrid hasn't tested any other charge. The valence-band top is the perfect cell's highest level, moved by r²SCAN's step from its k-point to the true top, and the gap of 4.0 eV is DD-RSH-CAM's by our DFT code. DD-RSH-CAM's share of exact exchange falls from 100% at short range to 23% at long range, which is the inverse of the crystal's electronic permittivity, and is half way between at 0.4 Å.", "As the Fermi level rises through the gap, the defect's charge goes from 0 to −1. (0/−1) lies 1.01 eV above the valence-band top and 2.98 eV below the conduction-band bottom. No positive state was found to be stable in the gap (but no starting structure put a second hole into the first one's distortion).", "Counting from the valence-band top, the study from r²SCAN+rVV10's energies, in HSE06's gap of 3.1 eV, has (0/−1) at 1.04 eV. That puts (0/−1) 2.10 eV below HSE06's conduction-band bottom. That study's energy at a charge of 0 isn't plain r²SCAN's, whose self-interaction tends to spread a carrier. The trapped hole's energy is taken from its orbital, as calculated in the same structure without that carrier.", "At a charge of −1, it has 2 S at 2.25 Å and 2 Se at 2.38 Å, where Si had 2 S at 2.14 Å and 2 Se at 2.28 Å. At a charge of 0, with one unpaired electron and 44% of the atoms' spin on one Se, it has 2 S at 2.24 Å and 2 Se at 2.37 to 2.41 Å, where Si had 2 S at 2.14 Å and 2 Se at 2.28 Å.", "With self-interaction taken out, the study in r²SCAN traps a hole 1.04 eV from the valence-band top, at a charge of 0. Methods can differ by half an eV or more on such a carrier, even on one structure."]}, "run_times": {"this_property": ["Our DFT code, r²SCAN DFPT permittivity and Born charges with their ground state (6 atoms, 120 k-points, further k-points of its own for the field's response): 9 s on 16 vCPUs (AMD EPYC).", "Our DFT code, RPA@r²SCAN dielectric matrix at one q-point with its ground state (6 atoms, 4 k-points, 657 empty bands, 150 eV screening cutoff): 10 s on 16 vCPUs (AMD EPYC).", "Our DFT code, DD-RSH-CAM single point (6 atoms, 60 k-points): 29 s on 16 vCPUs (AMD EPYC).", "Our DFT code, DD-RSH-CAM's screened stand-in single point with band energies, 2 runs (6 atoms, 60 k-points): 33 s (bands at 1 k-point) and 39 s (bands at 3 k-points) on 16 vCPUs (AMD EPYC).", "Our DFT code, r²SCAN single point, 2 runs (6 atoms): 7 s (60 k-points) and 10 s (245 k-points) on 4 vCPUs (AMD EPYC).", "Our DFT code, r²SCAN single point with band energies, 4 runs (6 atoms): from 6 s (60 k-points, bands at 15 k-points) to 10 s (60 k-points, bands at 118 k-points) on 4 vCPUs (AMD EPYC), summing to 30 s.", "Our DFT code, HSE06 single point with band energies, 2 runs (6 atoms, 60 k-points): 33 s (bands at 3 k-points) and 37 s (bands at 1 k-point) on 16 vCPUs (AMD EPYC).", "Our DFT code, r²SCAN DFPT Γ-point phonons, permittivity and Born charges with their ground state (6 atoms, 120 k-points, further k-points of its own for the field's response): 21 s on 16 vCPUs (AMD EPYC).", "pydefect, finite-size charge corrections, 16 runs: 2 to 3 s each on 4 vCPUs (AMD EPYC), summing to 41 s.", "Its runs, timed or not, include those on the perfect crystal, and the semilocal search for the defect's structures."]}}